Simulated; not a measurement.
{"formula": "RbCuIn2Br8", "space_group": "R-3", "property": "band gap", "method": {"name": "HSE06, without phonons or spin–orbit coupling, but for the values that name the coupling", "program": "dft", "known_error": "In our tests on 80 compounds of Cu or Ag, HSE06 missed the measured gap by 0.35 eV on average, and was usually too narrow."}, "notes": ["Coordinates of k are in the reciprocal axes of the conventional cell.", "The remaining notes are on the crystal's structure and ground state.", "r²SCAN binds monovalent Cu in halides too weakly against divalent Cu and the metal, by 0.3 to 0.5 eV for each Cu atom in our tests against measurement. So it makes the real CuCl, CuBr and CuI unstable, and halides with less Cu too stable."], "values": {"band_gap_eV": 2.56, "gap_type": "indirect, but nearly direct", "valence_top_at": "zone-boundary point k = (0, 0, 1.5)", "conduction_bottom_at": "Γ", "least_direct_gap_eV": 2.58, "least_direct_gap_at": "Γ", "band_gap_with_spin_orbit_eV": 2.54}, "structure": {"cell": {"a": 6.736, "c": 28.432}, "sites": [["Rb", "3a", 0, 0, 0], ["Cu", "3b", 0, 0, 0.5], ["In", "6c", 0, 0, 0.2447], ["Br", "6c", 0, 0, 0.3335], ["Br", "18f", -0.0015, 0.3612, 0.2205]], "relaxed_in": "r²SCAN+rVV10", "starting_structure": "a calculated one from the Alexandria database"}, "ground_state": {"method": "r²SCAN+rVV10", "program": "dft", "energy_above_hull_meV_per_atom": 58, "band_gap_eV": 1.28, "magnetic_order": "none"}, "notes_on_the_results": {"notes": ["The gap with spin–orbit coupling is HSE06's, less the 0.02 eV that the coupling takes from the gap in r²SCAN on this structure."]}, "run_times": {"this_property": ["HSE06 single point with band energies (12 atoms, 49 k-points, bands at 3 k-points): 35 s on 16 vCPUs (Intel Xeon).", "r²SCAN single point, 2 runs (12 atoms): 10 s (32 k-points) and 20 s (108 k-points) on 4 vCPUs (Intel Xeon).", "r²SCAN single point with band energies (12 atoms, 32 k-points, bands at 51 k-points): 10 s on 16 vCPUs (Intel Xeon).", "r²SCAN single point with band energies (12 atoms, 32 k-points, bands at 6 k-points): 11 s on 4 vCPUs (Intel Xeon).", "r²SCAN+SOC single point with band energies (12 atoms, 32 k-points, with a search for the band edges over many further k-points): 15 s on 16 vCPUs (Intel Xeon).", "Together these used 19 vCPU-minutes.", "Of these, the runs added for a study of the band edges with spin–orbit coupling (methods run: r²SCAN, r²SCAN+SOC) used 9.4 vCPU-minutes.", "A calculation may also rest on runs that weren't added for it."]}}